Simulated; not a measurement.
{"formula": "CsMg2Hg2As3", "space_group": "P-4m2", "property": "effective masses", "method": {"name": "r²SCAN+rVV10 without spin–orbit coupling or phonons, as the bare bands' conductivity masses, averaged over each edge's carriers at 300 K", "program": "The DFT code and BoltzTraP2 26.3.1", "known_error": "In our tests against HSE06 with spin–orbit coupling, r²SCAN's mean masses were 8% off for the electrons of 12 semiconductors and 13% off for the holes of nine, which were mostly too light."}, "notes": ["A carrier's mass is the harmonic mean over directions.", "The distance to the next band is the least at one k-point, among the states within 0.1 eV of the edge.", "Spin–orbit coupling on its heavy atoms can change the masses markedly.", "Spin–orbit coupling splits a degenerate valence top, and can make the holes' density-of-states mass lighter.", "The remaining notes are on the crystal's structure and ground state.", "Without spin–orbit coupling, a narrow gap in r²SCAN+rVV10 of a compound of Sb, Te, Hg or Tl can be too wide as well as too narrow."], "structure": {"cell": {"a": 4.459, "c": 10.755}, "sites": [["Cs", "1a", 0, 0, 0], ["Mg", "2g", 0, 0.5, 0.3434], ["Hg", "2g", 0, 0.5, 0.6684], ["As", "1d", 0, 0, 0.5], ["As", "2f", 0.5, 0.5, 0.201]], "relaxed_in": "r²SCAN+rVV10", "starting_structure": "a calculated one from the Open Quantum Materials Database"}, "values": {"electron_mass_mₑ": 0.11, "electron_masses_by_direction_mₑ": {"in the ab plane": 0.1, "along c": 0.15}, "electron_density_of_states_mass_mₑ": 0.1, "effective_density_of_conduction_states_at_300_K_per_cm3": 8.1e+17, "conduction_bottom_at": "Γ", "distance_to_the_next_conduction_band_eV": 0.43, "hole_mass_mₑ": 1.1, "hole_masses_by_direction_mₑ": {"in the ab plane": 0.83, "along c": 4.6}, "hole_density_of_states_mass_mₑ": 2.4, "effective_density_of_valence_states_at_300_K_per_cm3": 9.3e+19, "valence_top_at": "Γ", "distance_to_the_next_valence_band_eV": 0.0}, "ground_state": {"method": "r²SCAN+rVV10", "program": "dft", "energy_above_hull_meV_per_atom": 58, "magnetic_order": "none"}, "notes_on_the_results": {"notes": ["Two bands meet at the valence top, to within 5 meV."]}, "run_times": {"this_property": ["r²SCAN+rVV10 single point with band energies, 2 runs (8 atoms, 100 k-points): 4 s (bands at 1 k-point) and 7 s (bands at 40 k-points) on 4 vCPUs (AMD EPYC).", "r²SCAN+rVV10 single point with band energies, 5 runs (8 atoms, 100 k-points): from 6 s (bands at 102 k-points) to 17 s (bands at 320 k-points) on 16 vCPUs, summing to 44 s.", "BoltzTraP2, band interpolation and Boltzmann transport (8 atoms, 5 bands, 611 irreducible k-points): 15 s on 4 vCPUs (AMD EPYC).", "Together these used 13 vCPU-minutes."]}}